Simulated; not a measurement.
{"formula": "K3ScSi2O7", "space_group": "P6_3/mmc", "property": "Bader charges", "method": {"name": "r²SCAN, with Bader's analysis of the density", "program": "our DFT code", "known_error": "In our tests on over 100 crystals, our DFT code's and VASP's mean charges of an element differed by 0.01 e in the median, and by about 0.3 e at most, in perchlorates, where our DFT code's match a calculation with all the electrons."}, "notes": ["Sites are numbered by element in the order of the structure's list, and are given only where an element's atoms differ by 0.05 e or more.", "A Bader charge is not an oxidation state: in a salt it's usually smaller, and in an alloy it also counts how the atoms share the space.", "Our own script averages the atoms' charges, and gives any maximum of the density on a bond between two like atoms of a non-metal or metalloid to those atoms.", "The remaining notes are on the crystal's structure and ground state.", "The gap in r²SCAN is typically 20 to 30% too narrow, by our tests."], "structure": {"cell": {"a": 5.617, "c": 13.713}, "sites": [["K", "2b", 0, 0, 0.25], ["K", "4f", "1/3", "2/3", 0.5914], ["Sc", "2a", 0, 0, 0], ["Si", "4f", "1/3", "2/3", 0.1292], ["O", "2c", "1/3", "2/3", 0.25], ["O", "12k", 0.175, 0.35, 0.0922]], "relaxed_in": "r²SCAN", "starting_structure": "a measured one from the Crystallography Open Database"}, "values": {"mean_charges_e": {"K": 0.84, "Sc": 2.18, "Si": 3.31, "O": -1.62}, "charges_of_unlike_sites_e": {"O1": -1.72, "O2": -1.6}, "mean_basin_volumes_Å3": {"K": 18.6, "Sc": 8.4, "Si": 2.8, "O": 16.1}}, "ground_state": {"method": "r²SCAN", "program": "our DFT code", "energy_above_hull_meV_per_atom": 0, "magnetic_order": "none"}, "notes_on_the_results": {"notes": ["The basins leave out 3% of the cell, where the density is under 0.001 electrons per bohr³."]}, "run_times": {"this_property": ["Our DFT code, r²SCAN single point with Bader charges (26 atoms, 147 k-points): 19 s on 4 vCPUs (AMD EPYC)."]}}